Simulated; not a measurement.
{"formula": "CuCoPdO4", "space_group": "Imma", "property": "lattice thermal conductivity", "of": {"temperature_K": 300}, "method": {"name": "the phonons' Boltzmann equation with three-phonon, four-phonon and isotope scattering, and wave-like tunnelling between branches, on forces from r²SCAN+U", "program": "The DFT code, phono3py 4.13 and FourPhonon 1.3, with our own scripts for the force constants", "known_error": "In our test of r²SCAN near 300 K on 44 crystals that are bonded in three dimensions, it lay typically 13% above single crystals' measured values and 50% above polycrystals', and one in ten was off by a factor of 2."}, "notes": ["The conductivity is a mean over directions, for the perfect lattice as it is at 0 K, whether or not that survives to this temperature.", "The force constants were fitted to the forces in 100 randomly displaced supercells, with Born charges found by perturbation theory with r²SCAN+U.", "The strongest bonds set the cubic forces' share, which says little of a loosely held atom.", "The carriers' medians are weighted by the heat that each mode carries, and that of the free path needn't be the product of the other two. These medians follow whichever modes still carry the heat, so more scattering can raise them.", "Branches are counted from the lowest at each wavevector.", "The phonons' mesh has 630 wavevectors, and a listed mode's share of the heat is that of all its equivalent wavevectors together. The modes nearest Γ also stand for the longer waves that the mesh misses, so their shares, and those of the lowest frequencies, depend on the mesh.", "Tunnelling between branches is in the conductivity, and is left out of the shares of the heat and of the medians.", "The grains' walls are taken to scatter every phonon. The values by axis within one grain include tunnelling.", "The crystal is taken as perfectly ordered, and any mixing of its elements on one kind of site, as in a solid solution, would usually lower the conductivity, and greatly if their masses differ widely.", "An element's sites are numbered in the order in which the structure lists them.", "Wavevectors q are in the reciprocal axes of the conventional cell.", "The remaining notes are on the crystal's structure and ground state.", "r²SCAN binds monovalent Cu in oxides too weakly against divalent Cu and the metal, by about 0.1 eV for each Cu atom in our test against measurement. So it makes Cu₂O unstable against CuO and Cu, though the real one is stable.", "r²SCAN+U puts Cu's and Ag's filled d levels too high, so such a compound's gap is typically 0.8 to 1.5 eV too narrow, and can close."], "caution": "The crystal's structure or ground state is in some doubt; see the notes after the results.", "values": {"conductivity_W_per_m_K": 19, "conductivity_by_axis_W_per_m_K": {"a": 18, "b": 20, "c": 20}, "isotopically_pure_conductivity_W_per_m_K": 20, "conductivity_in_100_nm_grains_W_per_m_K": 9.7, "conductivity_by_axis_within_one_100_nm_grain_W_per_m_K": {"a": 9.6, "b": 10, "c": 8.9}, "frequency_below_which_heat_is_carried_in_100_nm_grains_cm-1": {"50%": 97, "90%": 299}, "percent_of_heat_by_the_lowest_three_branches_in_100_nm_grains": 64, "lattice_thermal_diffusivity_mm2_per_s": 6.5, "isochoric_heat_capacity_MJ_per_m3_K": 2.99, "heat_carriers": {"median_free_path_nm": 95, "median_speed_km_per_s": 3.2, "median_lifetime_ps": 26, "percent_of_heat_capacity_that_carries_half_the_heat": 0.95}, "frequency_below_which_heat_is_carried_cm-1": {"50%": 67, "90%": 220}, "percent_of_heat_by_frequency_cm-1": {"0 to 50": 33, "50 to 100": 41, "100 to 150": 8, "150 to 200": 5, "200 to 250": 7, "250 to 300": 2, "300 to 350": 1, "over 350": 4}, "percent_of_heat_by_branch": {"1": 30, "2": 33, "3": 17, "4": 1, "5": 0, "6": 0, "7 to 42": 18}, "modes_that_carry_the_most_heat": [{"branch": 2, "at": "q = (0, 0, 1/5)", "equivalent_wavevectors": 2, "frequency_cm-1": 28, "speed_km_per_s": 3.5, "lifetime_ps": 230, "percent_of_heat": 2.7}, {"branch": 3, "at": "q = (1/9, 0, 0)", "equivalent_wavevectors": 2, "frequency_cm-1": 41, "speed_km_per_s": 6.2, "lifetime_ps": 96, "percent_of_heat": 2.6}, {"branch": 1, "at": "q = (0, 0, 1/5)", "equivalent_wavevectors": 2, "frequency_cm-1": 27, "speed_km_per_s": 3.3, "lifetime_ps": 240, "percent_of_heat": 2.5}, {"branch": 2, "at": "q = (0, 1/7, 0)", "equivalent_wavevectors": 2, "frequency_cm-1": 28, "speed_km_per_s": 3.5, "lifetime_ps": 210, "percent_of_heat": 2.5}, {"branch": 2, "at": "q = (1/9, 1/7, 1/5)", "equivalent_wavevectors": 8, "frequency_cm-1": 44, "speed_km_per_s": 3.4, "lifetime_ps": 75, "percent_of_heat": 2.3}, {"branch": 3, "at": "q = (0, 0, 1/5)", "equivalent_wavevectors": 2, "frequency_cm-1": 51, "speed_km_per_s": 6.2, "lifetime_ps": 56, "percent_of_heat": 2.1}, {"branch": 1, "at": "q = (1/9, 1/7, 0)", "equivalent_wavevectors": 4, "frequency_cm-1": 35, "speed_km_per_s": 3.4, "lifetime_ps": 120, "percent_of_heat": 2.1}, {"branch": 2, "at": "q = (1/9, 1/7, 0)", "equivalent_wavevectors": 4, "frequency_cm-1": 35, "speed_km_per_s": 3.3, "lifetime_ps": 120, "percent_of_heat": 2.0}], "heat_capacity_weighted_anharmonic_linewidth_percent_of_frequency": 0.92, "cubic_forces_at_classical_thermal_displacements_percent_of_harmonic": 14, "four_phonon_percent_of_heat_carrying_phonons_scattering": 8, "tunnelling_percent_of_conductivity": 1}, "structure": {"cell": {"a": 5.743, "b": 5.998, "c": 8.312}, "sites": [["Cu", "4e", 0, 0.25, 0.6337], ["Co", "4c", 0.25, 0.25, 0.25], ["Pd", "4a", 0, 0, 0], ["O", "8h", 0, 0.0351, 0.2432], ["O", "8i", 0.2364, 0.25, 0.0185]], "relaxed_in": "r²SCAN+U (U = 2.3 eV on Co)", "starting_structure": "a calculated one from the Alexandria database"}, "ground_state": {"method": "r²SCAN+U", "program": "dft", "energy_above_hull_meV_per_atom": 36, "magnetic_order": "none"}, "notes_on_the_results": {"notes": ["The conductivity would be 9% higher without four-phonon scattering, and unchanged in the relaxation-time approximation.", "Our own correction for the longest sound waves, which phono3py's mesh samples poorly, gives 15% of the conductivity.", "By the fitted force constants, the lowest optical mode at Γ is 138 cm⁻¹, moving the atoms mostly along b, with 98% of its kinetic energy on Cu; and the lowest mode of the waves that double the cell, at q = (0, 1/2, 1/2), is 87 cm⁻¹, moving the atoms mostly along a, with 31% of its kinetic energy on Cu, 28% on Pd, 22% on Co and 20% on O (10% on O1). A mode can be low because its atoms are heavy, so these shares needn't show which atom is held most loosely.", "A separate calculation of its harmonic spectrum, by frozen waves, found no imaginary mode at its own wavevectors.", "The remaining notes are on the crystal's structure and ground state.", "One compound that might be among its lowest competing phases, Cu₅Co₁₉O₃₂ (structure by analogy, space group R3m, with 56 atoms in its primitive cell), went uncalculated, so the energy above the hull may be too low."]}, "run_times": {"this_property": ["Drawing of randomly displaced supercells: 2 s on 4 vCPUs (AMD EPYC).", "r²SCAN+U single point, 104 runs: from 11 s (42 atoms, 36 k-points) to 3.7 min (70 atoms, 72 k-points) on 16 vCPUs, summing to 93 min.", "r²SCAN+U DFPT permittivity and Born charges with their ground state (14 atoms, 300 k-points, further k-points of its own for the field's response): 78 s on 16 vCPUs (Intel Xeon).", "phono3py and FourPhonon, phonon Boltzmann transport with three-phonon scattering and randomly sampled four-phonon processes, after a fit of force constants to given forces (14 atoms, 630 three-phonon q-points): 4.7 min on 16 vCPUs (AMD EPYC).", "Together these used 26 vCPU-hours."]}}